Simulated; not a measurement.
{"film": "amorphous In–Ga–Zn oxide (In:Ga:Zn = 4:1:1)", "defect": "an oxygen vacancy", "method": "Plane-wave PAW DFT in VASP 6.6.1, with the potentials In_d, Ga_d_GW, Zn, O and H, at 450 eV, in a periodic amorphous cell of about 72 metal atoms, made self-consistent at the one k-point (¼, ¼, ¼). Each run begins with a rough one in PBEsol, which in a charged cell gives a BRMIX warning, as it starts from neutral atoms. Every run is a single point at a structure that r²SCAN relaxed in our DFT code, in a cell that a learned potential had quenched. A defect's structure is a minimum from a search about one site. It needn't be the lowest there, nor its charge the stable one. The cell has one defect for about 100 O, and a uniform background cancels any charge. Its O are matched to the perfect film's by the least movement, which also names any vacant site, and a distance from the defect is from the nearest of that site and its H. The O K edge is the absorption of X-rays by one O's 1s electron, in the dipole approximation, as the mean of three polarisations. The cell is made self-consistent, without spin, with a whole 1s electron or half of one taken from that O and from the cell, in the meta-GGA r²SCAN or LAK. With that density held, the empty levels are found at four special k-points. A line's energy is its level, plus the cost in total energy of the whole hole in the same functional, plus one constant for each method, which puts crystalline ZnO's highest peak at 537.6 eV, the median of seven published spectra, which span 1.1 eV. Lines are Gaussians, 1 eV wide at half height, and there are no vibrations or excitations of a second electron. Everything is for 528 to 548 eV. The edge is where the cross-section first reaches 0.25 Mb, the mean energy is weighted by it, and a peak is a maximum that stands out by 3% of the highest. An initial-state shift is the depth of r²SCAN's 1s level with no hole, less the mean in the perfect cell. For that, the levels of the half of the atoms that lie furthest from the defect are aligned with the perfect cell's. The O is the hydroxyl's, or at a vacancy the one within 4 Å whose level the vacancy changes most, up or down. It's compared with the O at the same site of the perfect film. A film's spectrum would be the mean over all its O. In, Ga and Zn count as bonded to O within 2.65, 2.35 and 2.5 Å, and to H within 2.45, 2.2 and 2.25, and H to O within 1.3.", "film's_making": "The film is modelled by 7 cubic, periodic and stoichiometric cells of 174 atoms, with no surface and no hydrogen of their own. A learned potential cooled each from a melt, at 10 K/ps from 1,900 to 700 K, at no pressure. 1 more of this film's cells was dropped for beginning to crystallise. r²SCAN relaxed the cells to zero pressure, though a cube keeps a shear stress of about 1 GPa, and aged them: it put a vacancy (neutral, and +2) or a proton at each O, or a hydride beside each metal atom, relaxed, undid that and relaxed again, and kept any form that was over 0.04 eV lower with no O–O or metal–metal bond. A wider search can still find lower ones. A sputtered or ALD film isn't made so, and its structure may differ.", "known_errors": "At three sites in r²SCAN with a whole hole, a 3×3×3 mesh in place of the four k-points changed the cross-section by 1% on average, and moved the edge and peaks by at most 0.1 eV, though a faint peak can come or go. No larger cell was tried, and no second code has repeated a spectrum.", "lab_check": "Six measured peaks of crystalline β-Ga₂O₃, In₂O₃ and Mg(OH)₂ were compared with our nearest ones. On the scale that we had fixed beforehand, from the highest peaks of ZnO and MgO, r²SCAN's with a whole hole were 1.0 eV off on average, or 30% of the peaks' spacing, which misses our bar of 15%. That matched different peaks of MgO, so after seeing the spectra we set the scale here on ZnO alone. On it the miss is 0.5 eV (15%) with a whole hole in either functional, which is no fresh test. Half a hole does as well on the oxides, but gives no separate first peak in the hydroxide. The heights weren't checked, and we found no measured spectrum of a film like these or of a defect.", "series": "O K edges: oxygen vacancies in amorphous In–Ga–Zn oxide (In:Ga:Zn = 4:1:1)", "cell": {"name": "cell 1, site 134", "atoms_with_no_defect": "In48 Ga12 Zn12 O102", "side_Å": 13.16, "film's_density_g/cm³": 6.37}, "charge": "0", "metals_about_the_vacant_site_in_the_perfect_film": "In2Ga2", "atoms_within_4_Å_of_the_defect_or_described_below,_by_their_numbers_in_this_cell,_xyz_in_Å": "the vacant site: 0.00 0.00 0.00; Ga 53: -0.98 -1.02 0.63; Ga 54: 0.95 0.98 1.02; In 4: -1.18 1.38 -1.34; In 18: 1.53 -0.88 -1.62; O 146: 2.29 0.80 -0.50; O 120: 0.11 0.24 -2.60; O 166: -2.35 -0.50 -1.25; O 123: -0.83 -2.67 -0.30; O 90: 2.06 -0.26 1.92; O 132: -0.23 1.25 2.55; O 143: -2.53 -0.35 1.54; O 128: -0.32 -2.02 2.19; O 118: -1.80 2.49 0.54; O 75: 1.17 2.92 0.91; O 131: 2.12 -2.56 -0.40; Ga 58: -2.11 1.47 2.23; O 137: -0.03 3.14 -1.34; Zn 71: 3.20 -1.51 0.77; In 11: 0.65 -3.64 0.87; In 2: 0.86 -1.07 3.66; In 6: 2.03 3.09 -1.32; Ga 56: -0.45 3.89 0.47", "about_this_form": ["This form is a minimum in r²SCAN, but not in HSE06. Relaxing it in HSE06 in our DFT code led to another structure, with a move of 0.8 Å. All values here, HSE06's included, are at r²SCAN's structure.", "In r²SCAN this form's highest filled level lies 0.3 to 0.7 eV under the conduction edge. "], "O": "atom 120", "is": "the most changed O within 4 Å", "neighbours_(and_how_many_O_each_metal_has)": "In at 2.06 Å (5 O), In at 2.10 Å (5 O), In at 2.13 Å (5 O)", "from_the_defect_Å": 2.61, "in_the_perfect_film": "In at 2.06 Å (5 O), In at 2.07 Å (6 O), In at 2.13 Å (6 O)", "moved_from_there_Å": 0.12, "initial-state_shift_in_r²SCAN_eV": 0.07, "of_which_the_change_from_the_perfect_film_eV": 0.31, "absorption_in_the_perfect_film": {"cross-section_in_Mb_at_every_0.5_eV_from_528_eV": {"r²SCAN, whole hole": "0.00 0.00 0.00 0.00 0.01 0.04 0.13 0.31 0.55 0.75 0.93 1.01 0.86 0.71 0.68 0.66 0.58 0.48 0.46 0.55 0.66 0.64 0.58 0.52 0.55 0.61 0.58 0.50 0.48 0.48 0.45 0.40 0.37 0.33 0.31 0.29 0.28 0.28 0.30 0.30 0.32", "r²SCAN, half a hole": "0.00 0.00 0.00 0.01 0.04 0.09 0.20 0.36 0.50 0.68 0.94 1.05 1.00 0.91 0.85 0.77 0.65 0.55 0.60 0.73 0.76 0.72 0.66 0.64 0.72 0.77 0.68 0.61 0.60 0.58 0.54 0.50 0.45 0.41 0.36 0.33 0.32 0.33 0.32 0.33 0.36", "LAK, whole hole": "0.00 0.00 0.00 0.00 0.01 0.05 0.14 0.33 0.55 0.74 0.90 0.97 0.83 0.72 0.68 0.65 0.55 0.45 0.44 0.55 0.65 0.61 0.55 0.49 0.52 0.60 0.59 0.50 0.47 0.47 0.44 0.39 0.35 0.32 0.30 0.29 0.28 0.28 0.29 0.29 0.32"}, "peaks_in_eV_(and_Mb)": {"r²SCAN, whole hole": "533.4 (1.01), 538.1 (0.67), 540.6 (0.62)", "r²SCAN, half a hole": "533.5 (1.05), 537.8 (0.76), 540.4 (0.77)", "LAK, whole hole": "533.4 (0.98), 538.0 (0.65), 540.7 (0.61)"}, "edge_eV": {"r²SCAN, whole hole": 531.36, "r²SCAN, half a hole": 531.16, "LAK, whole hole": 531.31}, "mean_energy_eV": {"r²SCAN, whole hole": 538.26, "r²SCAN, half a hole": 538.38, "LAK, whole hole": 538.24}}, "absorption_with_the_defect": {"cross-section_in_Mb_at_every_0.5_eV_from_528_eV": {"r²SCAN, whole hole": "0.00 0.00 0.00 0.00 0.02 0.07 0.20 0.45 0.69 0.82 0.89 0.89 0.77 0.70 0.71 0.62 0.54 0.48 0.43 0.48 0.64 0.66 0.58 0.53 0.51 0.53 0.53 0.50 0.48 0.48 0.46 0.41 0.38 0.34 0.31 0.29 0.28 0.28 0.30 0.31 0.33", "r²SCAN, half a hole": "0.00 0.00 0.00 0.02 0.06 0.13 0.30 0.54 0.68 0.80 0.92 0.97 0.93 0.90 0.87 0.76 0.63 0.54 0.53 0.67 0.76 0.73 0.68 0.65 0.66 0.66 0.62 0.59 0.59 0.59 0.54 0.51 0.45 0.40 0.35 0.33 0.32 0.32 0.33 0.34 0.36", "LAK, whole hole": "0.00 0.00 0.00 0.00 0.02 0.08 0.21 0.47 0.68 0.78 0.86 0.87 0.76 0.69 0.68 0.60 0.52 0.45 0.41 0.49 0.64 0.64 0.54 0.49 0.48 0.51 0.53 0.50 0.47 0.47 0.46 0.41 0.37 0.33 0.30 0.29 0.28 0.28 0.30 0.31 0.32"}, "peaks_in_eV_(and_Mb)": {"r²SCAN, whole hole": "533.2 (0.90), 538.3 (0.68)", "r²SCAN, half a hole": "533.5 (0.97), 538.0 (0.76)", "LAK, whole hole": "533.3 (0.89), 538.2 (0.66), 541.0 (0.53)"}, "edge_eV": {"r²SCAN, whole hole": 531.13, "r²SCAN, half a hole": 530.89, "LAK, whole hole": 531.09}, "mean_energy_eV": {"r²SCAN, whole hole": 538.18, "r²SCAN, half a hole": 538.21, "LAK, whole hole": 538.17}}, "change_from_the_perfect_film_eV": {"edge": {"r²SCAN, whole hole": -0.23, "r²SCAN, half a hole": -0.27, "LAK, whole hole": -0.22}, "mean energy": {"r²SCAN, whole hole": -0.08, "r²SCAN, half a hole": -0.18, "LAK, whole hole": -0.07}}, "run_times": ["r²SCAN ground state, with core levels and field gradients, in VASP, 2 runs (173 to 174 atoms): 475 to 657 s each on 16 vCPUs (Intel Xeon).", "r²SCAN single point with a core hole, and its absorption at that density, in VASP, 2 runs (173 to 174 atoms): 2,528 to 2,610 s each on 16 vCPUs (AMD EPYC).", "r²SCAN single point with half a core hole, and its absorption at that density, in VASP, 2 runs (173 to 174 atoms): 2,340 to 2,350 s each on 16 vCPUs (AMD EPYC).", "LAK single point with a core hole, and its absorption at that density, in VASP, 2 runs (173 to 174 atoms): 1,814 to 2,406 s each on 16 vCPUs (Intel Xeon).", "LAK ground state, with core levels and field gradients, in VASP, 2 runs (173 to 174 atoms): 944 to 956 s each on 16 vCPUs (AMD EPYC)."]}